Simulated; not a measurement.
{"formula": "YCuSb2", "space_group": "P4/nmm", "property": "electron–phonon coupling and superconductivity", "method": {"name": "Harmonic phonons and their coupling to the electrons by linear response in r²SCAN, without spin–orbit coupling, and then the isotropic Eliashberg equations, with an assumed μ* of 0.13, the conventional value (arXiv:cond-mat/9604124), which we take at the phonons' root mean square energy", "program": "dft", "known_error": "In our tests on 39 superconductors it gave 0.3 to 5.5 times the measured transition temperature, and typically 1.3 times, on 20 its λ was typically 1.5 times the value inferred from experiment, and a few metals that hardly superconduct, or don't, got transitions of up to 12 K."}, "notes": ["The mesh of phonons stands for a supercell 12 Å wide. The electrons' smearing of 0.4 eV, with which the phonons were calculated, can hide a weak charge-density wave. For the sums over the Fermi surface, the phonons and their coupling were interpolated onto a much denser mesh.", "Our own script gets the gap at 0 K, which is Δ and not 2Δ, from the isotropic transition by Mitrović's fit, the coherence length from that gap, and the penetration depth from λ and the plasma energy, as means over directions for a crystal without defects."], "caution": "Some of these results are doubtful; see the notes after them.", "structure": {"origin_choice": 2, "cell": {"a": 4.256, "c": 10.103}, "sites": [["Y", "2c", 0.25, 0.25, 0.2523], ["Cu", "2a", 0.75, 0.25, 0], ["Sb", "2b", 0.75, 0.25, 0.5], ["Sb", "2c", 0.25, 0.25, 0.8426]], "relaxed_in": "r²SCAN", "starting_structure": "a calculated one from the Materials Project"}, "values": {"electron_phonon_coupling_lambda": 0.43, "lambda_by_the_element_that_moves": {"Y": 0.1, "Cu": 0.1, "Sb": 0.23}, "three_lowest_branches_share_of_lambda_percent": 31, "most_strongly_coupled_share_of_the_zone_that_gives_half_of_lambda_percent": 37, "superconducting_temperature_K": 0.28, "superconducting_temperature_at_other_mu_star_K": {"0.10": 0.59, "0.16": 0.1}, "superconducting_temperature_anisotropic_K": 0.46, "superconducting_temperature_by_mcmillans_formula_K": 0.35, "superconducting_temperature_by_allen_and_dynes_formula_K": 0.35, "superconducting_gap_meV": 0.042, "london_penetration_depth_nm": 46, "coherence_length_nm": 3000, "sommerfeld_coefficient_with_phonon_enhancement_mJ_per_K2_per_mol_of_formula_units": 4.3, "states_of_both_spins_at_fermi_level_per_eV_per_atom": 0.32, "plasma_energy_eV": 5.1, "root_mean_square_fermi_speed_1e6_m_per_s": 0.85, "coupling_weighted_logarithmic_mean_phonon_energy_meV": 10, "coupling_weighted_root_mean_square_phonon_energy_meV": 13, "lambda_times_mean_square_phonon_energy_meV2": 75, "phonon_energy_below_which_half_of_lambda_lies_meV": 13, "highest_phonon_energy_meV": 22}, "ground_state": {"method": "r²SCAN", "program": "dft", "energy_above_hull_meV_per_atom": 0, "magnetic_order": "none"}, "notes_on_the_results": {"notes": ["The anisotropic transition temperature is from equations that let the gap vary over the Fermi surface, and follow the density of states away from the Fermi level. At a quarter of that temperature, the middle 90% of the states at the Fermi level have gaps of 0.021 to 0.085 meV, a spread of 107% of their mean. With a transition under 1 K, that spread is unsure, and isn't among the values.", "With an eighth of the points on the mesh for the Fermi surface, λ comes out within 1%, and the transition within 0.1 K. The full mesh's density of states is within 3% of the converged one. The phonons' own mesh wasn't refined. At q = (0, 0, 0.5), q = (0.5, 0, 0.5) and q = (0.5, 0.5, 0.5) in the reciprocal axes of the cell that is given, where a distortion would double the primitive cell, the phonons are merely interpolated, so an instability there could be missed."]}, "run_times": {"this_property": ["r²SCAN single point, 2 runs (8 atoms): 8 s (64 k-points) and 21 s (486 k-points) on 4 vCPUs (Intel Xeon).", "r²SCAN relaxation (8 atoms, 216 k-points, 2 steps): 17 s on 4 vCPUs (Intel Xeon).", "r²SCAN DFPT electron–phonon coupling with its ground state, Boltzmann resistivity and Eliashberg equations (8 atoms, 216 k-points, 8-point q-mesh, 4,096-point fine k- and q-mesh): 23 min on 60 vCPUs (Intel Xeon).", "Together these used 23 vCPU-hours."]}}